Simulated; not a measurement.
{"material": "Pm-3m BaMoO₃(100) on P2₁3 CoSi(100)", "family": "joints between two conductors", "design": {"substrate": "CoSi", "film": "BaMoO3", "fit": 1}, "method": "One abrupt interface between two stoichiometric slabs in vacuum, at 0 K, with the film strained to the substrate. Indices are on the axes of each space group's standard setting. Each crystal was relaxed beforehand in r²SCAN+rVV10 in VASP. The learned potential PET-MAD ranked its faces and endings, and with D3 chose the arrangement, and but for magnetic metals and some other magnets set the film's thinning and inner displacements and each slab's far face, which DFT holds as they are. r²SCAN+rVV10 in our DFT code (PAW, 480 eV, dipole correction) relaxed up to 6 Å on each side of the interface, and the same atoms of each slab alone, for up to three pairs of endings. The values are those of the pair with the highest work of separation less the cost of its two cuts, which is the potential's less what the bare slabs gain in DFT.", "check_against_measurements": {"summary": "The works were compared with published values for 30 pairs. The 6 pairs of solid elements, whose values rest on estimated surface energies, were 0.27 J/m² off (root mean square), but the 24 of a metal on a carbide, nitride or boride, mostly measured as liquid drops and then raised by 28% (the median by which the solid metals' calculated surface energies exceed their liquids' measured surface tensions), were 1.3 J/m² too high on average, and their differences hardly beat predicting none (1.15 against 1.26 J/m²). The work functions of 41 faces, nearly all of elements, were 0.31 eV off, and 0.11 eV too low on average. Works between other compounds, and the distance, are unchecked. About a fifth of the library was added after this comparison: most of its magnets, ordered alloys and semimetals, every crystal of over 24 atoms, and those with Pr, Nd or a noble gas.", "properties": {"work of separation": {"bar": "missed, with an error in a change of 1.18 J/m², against a bar of 0.45 and 1.44 for predicting no change", "least_change_taken_as_resolved": "1.45 J/m²"}, "contact potential": {"bar": "missed, with an error in a change of 0.41 eV, against a bar of 0.30 and 0.82 for predicting no change", "least_change_taken_as_resolved": "0.45 eV"}}}, "warnings": ["Nothing tests how far the two crystals would react in time, or whether this interface could be grown. Other faces, endings or oxygen contents can give very different values."], "substrate": {"formula": "CoSi", "space_group": "P2_13", "lattice_lengths_A": [4.376, 4.376, 4.376], "face": "(100)", "cells_in_the_ending": 1, "outer_planes_before_relaxing": "CoSi, CoSi at 0.9 Å, CoSi at 2.2 Å", "on_the_relaxed_bare_face": "each element's outermost atom lies at a depth of 0.0 Å for Si and 0.0 Å for Co", "bare_work_function_eV": 4.6}, "film": {"formula": "BaMoO3", "space_group": "Pm-3m", "lattice_lengths_A": [4.03, 4.03, 4.03], "face": "(100)", "cells_in_the_ending": 1, "outer_planes_before_relaxing": "MoO₂, BaO at 2.0 Å", "on_the_relaxed_bare_face": "each element's outermost atom lies at a depth of 0.0 Å for O, 0.1 Å for Mo and 2.0 Å for Ba", "note": "The lattice lengths are the unstrained crystal's, and the bare levels the strained film's.", "bare_work_function_eV": 3.05}, "fit": "5 cells of BaMoO₃(100) on 4 of CoSi(100), with [02-1] along [010], in 76.6 Å² and 171 atoms; the film is strained by −2.9% and −2.9% in the plane and +2.5% along its normal", "values": {"work_of_separation_J_per_m2": 2.03, "shortest_distance_across_A": 1.81, "contact_potential_eV": -1.55}, "standard_errors": {}, "definitions": {"work_of_separation_J_per_m2": "The energy to part the interface into two relaxed slabs, with the film still strained.", "shortest_distance_across_A": "The shortest distance between an atom of the substrate and one of the film.", "contact_potential_eV": "The film's work function less the substrate's, on the bare faces that join."}, "search": ["the learned potential PET-MAD, with D3's dispersion, relaxed 32 placings of 2 pairs of endings, and has a work of separation of 2.03 J/m² for this one", "CoSi ends, before relaxing and in one cell of its face, in CoSi, CoSi at 0.9 Å, CoSi at 2.2 Å", "BaMoO₃ ends, before relaxing and in one cell of its face, in MoO₂, BaO at 2.0 Å"], "other_endings": ["in the same DFT with BaMoO₃ ending in BaO, MoO₂ at 2.0 Å, which ranks 0.69 J/m² behind: contact potential −2.76 eV and work of separation 1.33 J/m², with a bare work function of 1.84 eV for BaMoO₃ and Ba–Co nearest across (its joined cell's furthest atom, of Ba, moved 0.45 Å)"], "bonding": "shortest distance across 1.81 Å (O–Si, the film's atom first); contacts within 1.17 times their covalent radii and 0.7 Å of both atoms' shortest: O–Si 2.6 per nm² at 1.81–1.82 Å, O–Co 2.6 per nm² at 1.87–1.94 Å, Mo–Co 7.8 per nm² at 2.14–3.16 Å, Mo–Si 3.9 per nm² at 2.46–2.64 Å", "structure": {"cell_A": [[8.752, 0.0, 0.0], [0.0, 8.752, 0.0], [0.0, 0.0, 38.4]], "symbols": "Co Si Si Co Co Si Si Co Co Si Si Co Co Si Si Co Co Si Si Co Co Si Si Co Co Si Si Co Co Si Si Co Co Si Si Co Co Si Si Co Co Si Si Co Co Si Si Co Co Si Si Co Co Si Si Co Co Si Si Co Co Si Si Co Co Si Si Co Co Si Si Co Co Si Si Co Co Si Si Co Co Si Si Co Co Si Si Co Co Si Si Co Co Si Si Co Ba O Mo O O Ba O Mo O O Ba O Mo O O Ba O Mo O O Ba O Mo O O Ba O Mo O O Ba O Mo O O Ba O Mo O O Ba O Mo O O Ba O Mo O O Ba O Mo O O Ba O Mo O O Ba O Mo O O Ba O Mo O O Ba O Mo O O", "substrate_atoms": 96, "positions_from_the_learned_potential_A": [[0.47, 1.76, 7.21], [2.67, 2.56, 7.14], [0.42, 3.94, 7.79], [2.64, 0.42, 8.02], [1.74, 2.65, 9.3], [3.97, 1.77, 9.28], [1.77, 0.41, 10.1], [3.92, 3.9, 10.18], [0.46, 1.72, 11.43], [2.6, 2.59, 11.47], [0.41, 3.97, 12.29], [2.64, 0.46, 12.33], [1.73, 2.64, 13.61], [3.97, 1.78, 13.65], [1.78, 0.4, 14.47], [3.92, 3.91, 14.52], [0.47, 1.71, 15.77], [2.62, 2.58, 15.85], [0.45, 3.94, 16.56], [2.62, 0.46, 16.68], [1.74, 2.59, 17.96], [3.94, 1.81, 18.16], [1.72, 0.43, 18.94], [3.79, 3.99, 18.94], [0.47, 6.13, 7.21], [2.67, 6.94, 7.14], [0.42, 8.32, 7.79], [2.64, 4.79, 8.02], [1.74, 7.03, 9.3], [3.97, 6.15, 9.28], [1.77, 4.78, 10.1], [3.92, 8.28, 10.18], [0.46, 6.1, 11.43], [2.6, 6.97, 11.47], [0.41, 8.34, 12.29], [2.64, 4.83, 12.33], [1.73, 7.02, 13.61], [3.97, 6.15, 13.65], [1.79, 4.79, 14.46], [3.91, 8.29, 14.51], [0.47, 6.11, 15.77], [2.59, 6.99, 15.86], [0.4, 8.34, 16.67], [2.65, 4.85, 16.67], [1.66, 7.04, 18.0], [3.94, 6.13, 18.12], [1.62, 4.82, 18.69], [3.92, 8.3, 18.66], [4.85, 1.76, 7.21], [7.05, 2.56, 7.14], [4.79, 3.94, 7.79], [7.02, 0.42, 8.02], [6.11, 2.65, 9.3], [8.34, 1.77, 9.28], [6.14, 0.41, 10.1], [8.29, 3.9, 10.18], [4.83, 1.72, 11.43], [6.97, 2.59, 11.47], [4.79, 3.97, 12.29], [7.02, 0.46, 12.33], [6.11, 2.64, 13.61], [8.34, 1.78, 13.65], [6.16, 0.41, 14.46], [8.3, 3.91, 14.49], [4.84, 1.7, 15.77], [6.99, 2.6, 15.82], [4.77, 3.98, 16.68], [7.05, 0.46, 16.66], [6.09, 2.7, 17.88], [8.36, 1.72, 18.13], [6.02, 0.48, 18.63], [8.29, 3.89, 18.66], [4.85, 6.13, 7.21], [7.05, 6.94, 7.14], [4.79, 8.32, 7.79], [7.02, 4.79, 8.02], [6.11, 7.03, 9.3], [8.34, 6.15, 9.28], [6.14, 4.78, 10.1], [8.29, 8.28, 10.18], [4.83, 6.1, 11.43], [6.97, 6.97, 11.47], [4.79, 8.34, 12.29], [7.02, 4.83, 12.33], [6.11, 7.02, 13.61], [8.34, 6.15, 13.65], [6.15, 4.78, 14.46], [8.29, 8.28, 14.52], [4.82, 6.09, 15.78], [6.98, 6.96, 15.84], [4.79, 8.31, 16.62], [7.02, 4.83, 16.62], [6.1, 6.93, 17.94], [8.28, 6.15, 18.11], [6.22, 4.73, 18.98], [8.24, 8.31, 18.94], [3.81, 8.29, 31.22], [2.93, 2.16, 31.26], [2.93, 2.16, 29.19], [4.68, 1.29, 29.21], [2.06, 0.41, 29.21], [3.8, 8.29, 27.12], [2.93, 2.16, 27.11], [2.94, 2.16, 25.06], [4.68, 1.29, 25.08], [2.06, 0.41, 25.06], [3.77, 8.31, 22.96], [2.95, 2.14, 22.98], [3.0, 2.21, 20.8], [4.7, 1.33, 21.07], [2.0, 0.41, 20.73], [5.56, 3.04, 31.22], [4.68, 5.66, 31.26], [4.68, 5.66, 29.19], [6.43, 4.79, 29.21], [3.81, 3.91, 29.21], [5.56, 3.04, 27.12], [4.68, 5.66, 27.11], [4.68, 5.67, 25.06], [6.43, 4.79, 25.07], [3.81, 3.91, 25.05], [5.55, 3.09, 22.93], [4.69, 5.65, 22.95], [4.63, 5.82, 20.78], [6.43, 4.79, 20.8], [3.82, 3.98, 20.86], [0.31, 1.28, 31.22], [8.18, 3.91, 31.26], [8.18, 3.91, 29.19], [1.18, 3.04, 29.21], [7.31, 2.16, 29.21], [0.3, 1.29, 27.12], [8.18, 3.91, 27.11], [8.18, 3.91, 25.07], [1.19, 3.03, 25.06], [7.31, 2.16, 25.09], [0.36, 1.27, 22.98], [8.15, 3.91, 23.06], [8.28, 3.81, 20.9], [1.25, 3.0, 21.09], [7.37, 2.13, 21.1], [2.06, 4.79, 31.22], [1.18, 7.41, 31.26], [1.18, 7.41, 29.19], [2.93, 6.54, 29.21], [0.31, 5.66, 29.21], [2.05, 4.79, 27.12], [1.18, 7.41, 27.11], [1.18, 7.41, 25.06], [2.93, 6.54, 25.05], [0.31, 5.66, 25.06], [2.09, 4.77, 22.98], [1.16, 7.44, 22.97], [1.13, 7.28, 20.87], [2.88, 6.57, 21.02], [0.32, 5.58, 21.09], [7.31, 6.54, 31.22], [6.43, 0.41, 31.26], [6.43, 0.41, 29.19], [8.18, 8.29, 29.21], [5.56, 7.41, 29.21], [7.31, 6.54, 27.12], [6.43, 0.41, 27.11], [6.43, 0.41, 25.08], [8.18, 8.28, 25.08], [5.55, 7.42, 25.06], [7.28, 6.49, 22.96], [6.44, 0.42, 23.1], [6.46, 0.42, 21.04], [8.16, 8.22, 20.92], [5.54, 7.46, 21.09]], "relaxed_positions_A": [[0.47, 1.76, 7.21], [2.67, 2.56, 7.14], [0.42, 3.94, 7.79], [2.64, 0.42, 8.02], [1.74, 2.65, 9.3], [3.97, 1.77, 9.28], [1.77, 0.41, 10.1], [3.92, 3.9, 10.18], [0.46, 1.72, 11.43], [2.6, 2.59, 11.47], [0.41, 3.97, 12.29], [2.64, 0.46, 12.33], [1.73, 2.64, 13.61], [3.97, 1.78, 13.65], [1.78, 0.4, 14.47], [3.92, 3.92, 14.52], [0.47, 1.7, 15.79], [2.62, 2.58, 15.86], [0.45, 3.94, 16.55], [2.62, 0.46, 16.74], [1.7, 2.59, 17.97], [3.94, 1.82, 18.2], [1.71, 0.46, 18.96], [3.77, 4.03, 18.94], [0.47, 6.13, 7.21], [2.67, 6.94, 7.14], [0.42, 8.32, 7.79], [2.64, 4.79, 8.02], [1.74, 7.03, 9.3], [3.97, 6.15, 9.28], [1.77, 4.78, 10.1], [3.92, 8.28, 10.18], [0.46, 6.1, 11.43], [2.6, 6.97, 11.47], [0.41, 8.34, 12.29], [2.64, 4.83, 12.33], [1.73, 7.02, 13.61], [3.97, 6.15, 13.65], [1.78, 4.8, 14.46], [3.91, 8.29, 14.52], [0.46, 6.12, 15.8], [2.59, 6.99, 15.88], [0.4, 8.34, 16.68], [2.64, 4.83, 16.66], [1.63, 7.07, 18.09], [3.9, 6.16, 18.12], [1.63, 4.84, 18.68], [3.89, 8.29, 18.71], [4.85, 1.76, 7.21], [7.05, 2.56, 7.14], [4.79, 3.94, 7.79], [7.02, 0.42, 8.02], [6.11, 2.65, 9.3], [8.34, 1.77, 9.28], [6.14, 0.41, 10.1], [8.29, 3.9, 10.18], [4.83, 1.72, 11.43], [6.97, 2.59, 11.47], [4.79, 3.97, 12.29], [7.02, 0.46, 12.33], [6.11, 2.64, 13.61], [8.34, 1.78, 13.65], [6.15, 0.41, 14.47], [8.3, 3.92, 14.49], [4.83, 1.7, 15.8], [6.98, 2.6, 15.84], [4.77, 3.99, 16.7], [7.04, 0.44, 16.71], [6.09, 2.69, 17.91], [8.34, 1.71, 18.14], [5.99, 0.48, 18.71], [8.29, 3.89, 18.66], [4.85, 6.13, 7.21], [7.05, 6.94, 7.14], [4.79, 8.32, 7.79], [7.02, 4.79, 8.02], [6.11, 7.03, 9.3], [8.34, 6.15, 9.28], [6.14, 4.78, 10.1], [8.29, 8.28, 10.18], [4.83, 6.1, 11.43], [6.97, 6.97, 11.47], [4.79, 8.34, 12.29], [7.02, 4.83, 12.33], [6.11, 7.02, 13.61], [8.34, 6.15, 13.65], [6.15, 4.78, 14.46], [8.29, 8.29, 14.53], [4.83, 6.1, 15.81], [6.97, 6.96, 15.86], [4.78, 8.32, 16.66], [7.01, 4.83, 16.64], [6.09, 6.93, 18.0], [8.27, 6.17, 18.12], [6.23, 4.72, 18.98], [8.22, 8.33, 19.03], [3.83, 8.33, 31.36], [2.95, 2.2, 31.4], [2.95, 2.2, 29.33], [4.7, 1.32, 29.35], [2.08, 0.45, 29.35], [3.82, 8.33, 27.26], [2.95, 2.2, 27.25], [2.96, 2.2, 25.19], [4.7, 1.33, 25.22], [2.07, 0.45, 25.19], [3.79, 8.34, 23.01], [2.96, 2.2, 23.24], [3.06, 2.22, 20.61], [4.67, 1.39, 21.16], [2.02, 0.45, 20.76], [5.58, 3.07, 31.36], [4.7, 5.7, 31.4], [4.7, 5.7, 29.33], [6.45, 4.83, 29.35], [3.83, 3.95, 29.35], [5.57, 3.08, 27.26], [4.7, 5.7, 27.25], [4.69, 5.72, 25.17], [6.45, 4.83, 25.21], [3.83, 3.96, 25.21], [5.55, 3.15, 22.95], [4.71, 5.67, 23.17], [4.67, 5.92, 20.63], [6.44, 4.81, 20.78], [3.84, 4.02, 20.81], [0.33, 1.32, 31.36], [8.2, 3.95, 31.4], [8.2, 3.95, 29.33], [1.2, 3.08, 29.35], [7.33, 2.2, 29.35], [0.32, 1.33, 27.26], [8.2, 3.95, 27.25], [8.2, 3.95, 25.18], [1.2, 3.07, 25.21], [7.33, 2.2, 25.21], [0.4, 1.33, 23.03], [8.18, 3.93, 23.23], [8.35, 3.83, 20.8], [1.3, 3.03, 21.12], [7.42, 2.19, 21.14], [2.08, 4.83, 31.36], [1.2, 7.45, 31.4], [1.2, 7.45, 29.33], [2.95, 6.58, 29.35], [0.33, 5.7, 29.35], [2.07, 4.83, 27.26], [1.2, 7.45, 27.25], [1.19, 7.44, 25.14], [2.95, 6.58, 25.16], [0.32, 5.69, 25.18], [2.14, 4.79, 23.0], [1.19, 7.46, 23.04], [1.16, 7.32, 20.88], [2.93, 6.61, 21.08], [0.34, 5.59, 21.12], [7.33, 6.58, 31.36], [6.45, 0.45, 31.4], [6.45, 0.45, 29.33], [8.2, 8.33, 29.35], [5.58, 7.45, 29.35], [7.32, 6.58, 27.26], [6.45, 0.45, 27.25], [6.45, 0.45, 25.17], [8.19, 8.32, 25.15], [5.56, 7.45, 25.18], [7.31, 6.5, 23.0], [6.42, 0.48, 23.18], [6.53, 0.45, 21.11], [8.2, 8.26, 20.97], [5.58, 7.49, 21.13]], "largest_force_eV_per_A": 0.067}, "run_times": ["structure search with the learned potential PET-MAD and D3 (171 atoms): 260 s on 16 vCPUs (AMD EPYC).", "r²SCAN+rVV10 relaxation of a slab in our DFT code, 4 runs (75 to 171 atoms): 192 to 4,244 s each on 16 vCPUs (AMD EPYC).", "r²SCAN+rVV10 single point of a slab in our DFT code, 3 runs (75 to 171 atoms): 170 to 1,766 s each on 16 vCPUs (AMD EPYC).", "r²SCAN+rVV10 relaxation of a slab in our DFT code, 2 runs (96 to 171 atoms): 109 to 318 s each on 16 vCPUs (AMD EPYC).", "r²SCAN+rVV10 single point of a slab in our DFT code, 2 runs (96 to 171 atoms): 55 to 491 s each on 16 vCPUs (AMD EPYC)."]}